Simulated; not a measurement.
{"formula": "SrIrAl4", "space_group": "Pmma", "property": "relaxed structure and formation energy", "method": {"name": "r²SCAN", "program": "dft", "known_error": "On alloys and other crystals with few anions or none in our tests, it missed measured formation enthalpies by 0.05 eV per atom and volumes by 1.5% on average. Its competing phases and elements may have used any of our builds. Put on one zero, their energies agreed within 0.13 meV per atom in nine of ten, but about one magnetic run in fifty ended in another state."}, "notes": ["A learned potential took the relaxation's first steps, and DFT finished it. No distortion of lower symmetry was looked for, except any that an order of spins or orbitals brings, so the crystal may be unstable against one.", "The values with spin–orbit coupling rest on a further run, with no atom moved. All the others leave it out.", "The hull is built from a list of measured and predicted phases of these elements, in the same method. Most of those were relaxed by a learned potential and then loosely by DFT, which in a few left the potential's cell as it was.", "In our tests the cohesive energies of 22 transition metals missed by 0.4 eV per atom on average, and a compound carries its elements' errors in proportion.", "The states at the Fermi level are averaged over about 0.1 eV.", "A label such as Al1 counts that element's sites, in the structure's order.", "The formation energy is relative to fcc Sr (ferromagnetic in r²SCAN, unlike the real metal; the moments lower that metal by about 8 meV per Sr atom), fcc Ir and fcc Al.", "Our list of phases has no other structure of this formula, so none was compared."], "values": {"formation_energy_eV_per_atom": -0.621, "energy_above_hull_meV_per_atom": 13, "cohesive_energy_eV_per_atom": 4.5, "band_gap_eV": 0.0, "states_at_fermi_level_per_eV_per_atom": 0.28, "unenhanced_sommerfeld_coefficient_mJ_per_K2_per_mol_of_atoms": 0.66, "density_g_per_cm3": 5.4, "volume_Å3_per_atom": 19.89, "magnetic_order": "none", "formation_energy_with_spin_orbit_eV_per_atom": -0.616, "band_gap_with_spin_orbit_eV": 0.0, "states_at_fermi_level_with_spin_orbit_per_eV_per_atom": 0.29, "dimensions_of_bonding": 3, "is_polar": false, "nearest_neighbours_Å": {"Ir–Al": 2.38, "Sr–Ir": 3.14}, "neighbours": {"Sr": "1 Ir at 3.14 Å and 12 Al at 3.24 to 3.48 Å", "Ir": "8 Al (2 at 2.38, 4 at 2.62 and 2 at 2.64 Å) and 1 Sr at 3.14 Å", "Al1": "2 Ir at 2.38 Å (180° apart), 8 Al (4 at 2.88 and 4 at 2.96 Å) and 2 Sr at 3.48 Å", "Al2": "2 Ir at 2.64 Å, 8 Al (2 at 2.81, 4 at 2.88 and 2 at 3.05 Å) and 2 Sr at 3.24 Å [distorted cuboctahedron]", "Al3": "2 Ir at 2.62 Å, 6 Al at 2.81 to 3.38 Å and 4 Sr (2 at 3.36 and 2 at 3.46 Å)"}, "lowest_mixture_of_other_formulas": [{"formula": "Sr2Ir3Al9", "space_group": "Cmcm", "share_of_atoms": 0.778, "formation_energy_eV_per_atom": -0.737, "structure_is_by_analogy": true}, {"formula": "SrAl4", "space_group": "I4/mmm", "share_of_atoms": 0.139, "formation_energy_eV_per_atom": -0.26, "structure_is_from": "the Materials Project"}, {"formula": "SrAl2", "space_group": "Imma", "share_of_atoms": 0.083, "formation_energy_eV_per_atom": -0.3, "structure_is_from": "the Materials Project"}], "energy_above_that_mixture_meV_per_atom": 13}, "structure": {"cell": {"a": 7.943, "b": 4.113, "c": 7.306}, "sites": [["Sr", "2e", 0.25, 0, 0.3912], ["Ir", "2e", 0.25, 0, 0.8217], ["Al", "2a", 0, 0, 0], ["Al", "2f", 0.25, 0.5, 0.0489], ["Al", "4j", 0.0695, 0.5, 0.7186]], "relaxed_in": "r²SCAN", "before_relaxation": {"source": "a calculated one from the Alexandria database", "space_group": "Pmma", "cell": {"a": 7.925, "b": 4.155, "c": 7.282}, "sites": [["Sr", "2e", 0.25, 0, 0.3853], ["Ir", "2e", 0.25, 0, 0.8166], ["Al", "2a", 0, 0, 0], ["Al", "2f", 0.25, 0.5, 0.0453], ["Al", "4j", 0.0698, 0.5, 0.7083]]}}, "notes_on_the_results": {"notes": ["The relaxed crystal is itself among the listed phases, one built by analogy with a form of SrIrIn₄.", "No moments survive from a start with parallel spins."]}, "run_times": {"relaxation_and_ground_state": ["The learned potential PET-MAD, first guess at the structure, which DFT may not use (12 atoms): 12 s on 4 vCPUs (AMD EPYC).", "r²SCAN single point, 4 runs (12 atoms): from 12 s (144 k-points, light settings) to 23 s (360 k-points) on 4 vCPUs (AMD EPYC), summing to 63 s.", "r²SCAN relaxation (12 atoms, 168 k-points, 6 steps): 12 s on 16 vCPUs (AMD EPYC).", "r²SCAN single point with band energies (12 atoms, 192 k-points, bands at 184 k-points): 11 s on 16 vCPUs (AMD EPYC).", "r²SCAN single point with density of states (12 atoms, 108 k-points, 864-point k-mesh for the density of states): 12 s on 16 vCPUs (AMD EPYC).", "r²SCAN+SOC single point with density of states (12 atoms, 108 k-points, 864-point k-mesh for the density of states): 29 s on 16 vCPUs (AMD EPYC).", "Together these used 22 vCPU-minutes."]}}